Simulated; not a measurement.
{"formula": "Ti2Ir5ZnB2", "space_group": "P4/mbm", "property": "a calculation that gave no result", "of": {"calculation": "the spins' linear response", "settings": {"transition": "Néel", "functional": "r2SCAN"}}, "method": {"name": "the spins' linear response, for the crystal as relaxed in r²SCAN", "program": "dft"}, "caution": "The crystal's structure or ground state is in some doubt; see the notes after the results.", "structure": {"cell": {"a": 9.248, "c": 2.981}, "sites": [["Ti", "4g", 0.1765, 0.6765, 0], ["Ir", "2c", 0, 0.5, 0.5], ["Ir", "8j", 0.071, 0.2154, 0.5], ["Zn", "2a", 0, 0, 0], ["B", "4g", 0.3738, 0.8738, 0]], "relaxed_in": "r²SCAN", "starting_structure": "a calculated one from the Alexandria database"}, "ground_state": {"method": "r²SCAN", "program": "dft", "energy_above_hull_meV_per_atom": 30, "magnetic_order": "antiferromagnetic", "kind_of_order_is_decided_in_this_method": false}, "notes_on_the_results": {"notes": ["The calculation in r²SCAN gave no ordering temperature. The response couldn't be completed, as happens where a moment dies on the finer mesh or the state is unstable, so there are no values.", "The remaining notes are on the crystal's structure and ground state.", "The magnetic order is undecided, since the lowest states are too close to rank with confidence. DFT often gives a metal weak moments that the real one lacks, so this one's may not be real."]}, "run_times": {"this_calculation": ["r²SCAN single point (20 atoms, 81 k-points, spin-polarised, light settings): 2.5 min on 4 vCPUs (Intel Xeon).", "r²SCAN single point with exchange couplings, stopped by an error (20 atoms, 384 k-points, spin-polarised): 11 min on 16 vCPUs (Intel Xeon).", "Together these used 3.2 vCPU-hours."]}}